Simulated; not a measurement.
{"formula": "La2Zn15Al2", "space_group": "R-3m", "property": "orbital make-up of the electronic states", "method": {"name": "r²SCAN, with Löwdin's projections of the states", "program": "our DFT code", "known_error": "In our tests on 61 crystals, our DFT code and VASP agreed within 0.05 eV on a centre and 1 point on a share nine times in ten, but another choice of orbitals often changes a share by 10 to 60% of itself, and typically moves a centre by 0.1 eV, or by 0.3 for an early metal's d and 0.7 for a metal's p."}, "notes": ["Our DFT code projects the states on free atoms' orbitals, made orthogonal by Löwdin's method, and our own script averages over energy, so counts and shares are approximate.", "A shell's centre is the mean energy of the middle 80% of its filled states, over all its element's atoms, and its marks are the means around their 10% and 90% points. Its count includes its share of the bonds, so a formally empty shell has one too.", "In our tests against measurement (in arXiv:1505.05245 and arXiv:2007.11150), r²SCAN put the d states of Zn and Cd 1.6 to 3.2 eV too high.", "Energies are from the Fermi level, and states are counted down to −12 eV, or −17 for La 5d, Zn 3d and Al 3p. A shell may have gaps between its marks, so its centre is a mean and needn't be a level. Weight in a distant band can pull a mark far out, and the centre too.", "Densities of states are of both spins, and are converged to about 5%, except beside narrow peaks and in dips. Those at the Fermi level are averaged over about 0.1 eV, so beside a steep edge they take in its tail.", "The d shell of La is wide enough to take in part of the neighbours' states, so its weight in the filled states and at the Fermi level can be too high.", "The f shell of La is empty in the free atom, so its count is mixed in from other states, and its weight in the filled states and at the Fermi level depends much on the projection."], "caution": "Some of these results are doubtful; see the notes after them.", "values": {"filled_shells": {"La 5d": {"electrons_per_atom": 3.3, "centre_eV": -2.37, "lower_mark_eV": -6.7, "upper_mark_eV": -0.6}, "La 4f": {"electrons_per_atom": 0.2, "centre_eV": -1.67, "lower_mark_eV": -6.0, "upper_mark_eV": -0.2}, "Zn 3d": {"electrons_per_atom": 10.0, "centre_eV": -7.92, "lower_mark_eV": -8.6, "upper_mark_eV": -7.4}, "Al 3p": {"electrons_per_atom": 3.2, "centre_eV": -3.98, "lower_mark_eV": -8.7, "upper_mark_eV": -1.1}}, "states_at_the_fermi_level_per_eV_per_atom": 0.2, "mean_states_per_eV_per_atom_in_ranges_from_the_fermi_level": {"−1.5 to 0 eV": 0.28, "−0.3 to 0 eV": 0.18, "0 to 0.3 eV": 0.22, "0 to 1.5 eV": 0.34}, "shares_at_the_fermi_level_percent": {"La 5d": 26, "Al 3p": 10, "La 4f": 5, "Zn 3d": 2, "the rest": 57}, "states_at_the_fermi_level_per_eV_per_atom_of_its_element": {"La 5d": 0.49, "La 4f": 0.098, "Zn 3d": 0.005, "Al 3p": 0.18}}, "structure": {"cell": {"a": 9.048, "c": 13.188}, "sites": [["La", "6c", 0, 0, 0.3371], ["Zn", "9d", 0.5, 0, 0.5], ["Zn", "18f", 0.2919, 0, 0], ["Zn", "18h", 0.1633, 0.8367, 0.4885], ["Al", "6c", 0, 0, 0.0988]], "relaxed_in": "r²SCAN", "starting_structure": "a calculated one from the Alexandria database"}, "ground_state": {"method": "r²SCAN", "program": "our DFT code", "energy_above_hull_meV_per_atom": 15, "magnetic_order": "none"}, "notes_on_the_results": {"notes": ["Within 1.5 eV of the Fermi level the density of states, per eV and atom and averaged over about 0.1 eV, is highest (0.56) at the upper end of that range. Within 1.5 eV of the Fermi level it is lowest (0.18) at −0.35 eV.", "The rest of the states lies in shells that aren't named, such as most elements' outer s, or in no orbital, as between the atoms. At the Fermi level it is so large that the named shells are a poor description. Most metals' empty p shells aren't projected on, so their neighbours' counts and shares take in part of that weight."]}, "run_times": {"this_property": ["Our DFT code, r²SCAN single point with density of states (19 atoms, 6×6×6 k-mesh, 10×10×10 k-mesh for the density of states): 60 s on 16 vCPUs (Intel Xeon)."]}}